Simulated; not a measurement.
{"formula": "SrCmIO6", "space_group": "P-31c", "property": "electric field gradients and quadrupole couplings", "method": {"name": "r²SCAN", "program": "dft", "known_error": "In our tests on 74 crystals, none a known magnet or with a U, 83 quadrupole couplings lay typically 10% from the measured ones, but small ones can be far off, and in four salts with nearly degenerate d orbitals Fe's Mössbauer splittings were mostly 1.6 to 3 times too large."}, "notes": ["The gradients are for atoms at rest. Vzz is the tensor's principal value of largest size. A coupling is the size of eQVzz/h, for the isotope's tabulated quadrupole moment Q (Stone, IAEA, INDC(NDS)-0833, 2021).", "Spin–orbit coupling is left out, which can move the gradients at and beside Cm and I. In our tests it moved some heavy elements' by next to nothing, and Bi's in Bi₂Se₃ by over half.", "The gradients are those of the magnetic state, whose order, uneven filling of the orbitals or slight distortion can give a site a gradient or an asymmetry that the structure's symmetry forbids. Where it makes a site's atoms differ, the largest is given. An NQR line leaves out the hyperfine field of that order, which would split it.", "The remaining notes are on the crystal's structure and ground state.", "Nearly all the compounds of Cm from which the hull is built are copies of like elements' compounds, so a missing competing phase is likelier than usual.", "The gap in r²SCAN is typically 20 to 30% too narrow, by our tests.", "With spin–orbit coupling a gap in r²SCAN is usually too narrow, so it needn't be nearer the real one than the gap without.", "r²SCAN can choose the wrong magnetic order, or give one to a crystal that really has none."], "caution": "The crystal's structure or ground state is in some doubt; see the notes after the results.", "values": {"sites": {"Sr": {"Vzz_1e21_V_per_m2": 1.98, "asymmetry": 0.0, "isotope": "87Sr", "quadrupole_coupling_size_MHz": 14.6, "highest_NQR_line_MHz": 2.43}, "Cm": {"Vzz_1e21_V_per_m2": null}, "I": {"Vzz_1e21_V_per_m2": 0.83, "asymmetry": 0.03, "Vzz_axis": "along c", "isotope": "127I", "quadrupole_coupling_size_MHz": 13.9, "highest_NQR_line_MHz": 4.17}, "O": {"Vzz_1e21_V_per_m2": 13.9, "asymmetry": 0.11, "isotope": "17O", "quadrupole_coupling_size_MHz": 8.59, "highest_NQR_line_MHz": 2.57}}}, "structure": {"cell": {"a": 5.764, "c": 9.795}, "sites": [["Sr", "2b", 0, 0, 0], ["Cm", "2c", "1/3", "2/3", 0.25], ["I", "2d", "2/3", "1/3", 0.25], ["O", "12i", 0.0598, 0.4001, 0.641]], "relaxed_in": "r²SCAN", "starting_structure": "a guess, made by putting other elements into another crystal's structure, with its cell estimated from like compounds, by learned potentials and a fit to DFT's volumes"}, "ground_state": {"method": "r²SCAN", "program": "dft", "energy_above_hull_meV_per_atom": 27, "magnetic_order": "antiferromagnetic"}, "notes_on_the_results": {"notes": ["In 10²¹ V/m², Vzz comes out as +58.8 (asymmetry 0.00) at Cm. That isn't given as a value, since the f shell may be partly filled, and this calculation can't be relied on for which of its orbitals are filled.", "By Löwdin's projections, I's p orbital along the axis of Vzz holds 0.82 electrons, and the two across it 0.82 each on average. These counts move charge from anions to cations, so they compare only between sites with like neighbours, and to about 0.03 electron. In our tests an imbalance of under 0.2 electron followed the gradient poorly.", "The remaining notes are on the crystal's structure and ground state.", "The ground state's band edges weren't searched for again with spin–orbit coupling, so its gap with that may be too wide."]}, "run_times": {"this_property": ["r²SCAN single point with electric field gradients (36 atoms, 96 k-points, spin-polarised): 4.7 min on 16 vCPUs (Intel Xeon).", "r²SCAN single point (36 atoms, 96 k-points, spin-polarised): 4.2 min on 16 vCPUs (Intel Xeon).", "Together these used 2.4 vCPU-hours."]}}